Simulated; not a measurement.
{"material": "amorphous Ta₁₆Ti₁₂Te₇₂ oxide", "family": "optical oxide films and glasses", "design": {"base": "Te", "second": "Ta", "second_percent": 16, "third": "Ti", "third_percent": 12, "fourth": null, "fourth_percent": 0}, "nominal_atomic_percent": {"O": 67.53, "Ta": 5.19, "Te": 23.38, "Ti": 3.9}, "method": "One cell of this glass, which learned potentials quenched from the melt and DFT then relaxed. One cell's values scatter about the glass's. Springs kept the hot anions from pairing. So fast a quench leaves more disorder than a real glass has, and the composition may really crystallise or unmix. VASP then calculated the cells in r²SCAN+rVV10 at one k-point, without spin. A cell counts as relaxed if no force is over 0.15 eV/Å. A learned potential proposes how the ions follow a strain or a field, and directions in which it slides are pinned. That can leave one cell's modulus a fifth too high. The moduli are Voigt's averages, an upper bound. Neighbours are counted within 1.32 times the cation's usual distance to its three nearest anions, and their means are over the cations. The mean bond length averages each kind of bond's median. The formation energy is from the elements' crystals and molecules, whose runs had their own cutoff and k-meshes, with no correction. The electrons' responses are plain r²SCAN's. The spectrum is of independent electrons on a finer mesh, with the empty bands raised by HSE06's shift. Tauc's line is fitted where α is 30,000 to 200,000 per cm, and no gap is given where it ends well below the cells' lowest transitions. The index is at 633 nm, from ε∞ in a finite field, with that spectrum's dispersion.", "check_against_measurements": {"summary": "Against measurements on dense films and bulk glasses of oxides and oxynitrides, this method's mean error, and its root-mean-square error in a change, were: density 1% low and 5% (45 cases); Young's modulus 18% low and 21% (29 cases); index 1% high and 3% (34 cases); dielectric constant κ 3% low and 37% (76 cases); Tauc gap 13% low and 23% (31 cases, and 1 with no value). Over amorphous materials of all sorts, they were 1% high and 2% for 50 bond lengths, and 1% high and 13% for 53 coordination numbers. No formation energy or thermal conductivity was compared.", "properties": {"density": {"bar": "met", "least_change_taken_as_resolved": "12%"}, "Young's modulus": {"bar": "missed, with an error in a change of 21% (23% among films), against a bar of 11% and 64% for predicting no change", "least_change_taken_as_resolved": "26%"}, "refractive index": {"bar": "missed, with an error in a change of 4.1% among films, against a bar of 3.5% and 19% for predicting no change", "least_change_taken_as_resolved": "7%"}, "dielectric constant κ": {"bar": "missed, with an error in a change of 37% (45% among films), against a bar of 15% and 90% for predicting no change", "least_change_taken_as_resolved": "57%"}, "Tauc gap": {"bar": "missed, with an error in a change of 23%, against a bar of 9% and 39% for predicting no change", "least_change_taken_as_resolved": "26%"}, "mean bond length": {"bar": "missed, with an error in a change of 2.7% among films, against a bar of 2% and 22% for predicting no change", "least_change_taken_as_resolved": "4%"}, "mean coordination number": {"bar": "missed, with an error in a change of 13% (15% among films), against a bar of 10% and 69% for predicting no change", "least_change_taken_as_resolved": "17%"}}}, "atoms_in_the_cell": {"O": 66, "Ta": 4, "Te": 24, "Ti": 4}, "density_g_per_cm3": 5.712, "youngs_modulus_gpa": 58.188, "mean_coordination": 4.531, "mean_bond_length_angstrom": 1.958, "formation_energy_ev_per_atom": -1.642, "static_dielectric_constant": 26.671, "refractive_index": 2.216, "tauc_gap_ev": 3.687, "bulk_modulus_gpa": 34.567, "shear_modulus_gpa": 23.859, "electronic_dielectric_constant": 4.627, "hse06_gap_between_levels_at_gamma_ev": 3.659, "failures": [], "structure_from_the_learned_potential": {"cubic_cell_side_angstrom": 11.202, "positions_angstrom": {"O": [[3.502, 8.153, 4.986], [5.957, 8.928, 2.741], [7.625, 9.029, 5.123], [10.38, 4.647, 5.061], [5.131, 1.33, 4.777], [9.551, 2.784, 10.18], [0.214, 0.573, 7.333], [1.925, 7.781, 7.228], [0.811, 0.47, 1.815], [4.456, 7.138, 7.59], [3.001, 1.032, 6.802], [8.495, 6.639, 6.211], [10.379, 8.578, 5.506], [2.735, 5.032, 7.613], [1.898, 9.527, 0.532], [3.315, 0.463, 0.521], [0.84, 0.863, 4.695], [6.675, 8.586, 7.348], [3.097, 3.785, 5.074], [9.118, 1.65, 7.741], [7.64, 2.277, 5.627], [6.39, 10.49, 8.96], [4.666, 2.928, 7.231], [6.756, 6.312, 3.372], [8.801, 4.469, 0.559], [9.518, 6.958, 3.77], [6.845, 1.724, 9.806], [7.895, 8.792, 10.477], [6.365, 6.78, 9.223], [4.376, 1.075, 9.289], [2.097, 11.099, 9.252], [9.441, 11.088, 5.377], [1.546, 4.159, 1.179], [8.6, 11.114, 10.588], [2.264, 7.891, 2.601], [2.264, 2.7, 8.744], [4.241, 9.995, 7.47], [10.835, 6.403, 7.364], [6.268, 5.383, 6.737], [7.341, 4.294, 9.063], [10.672, 5.17, 1.989], [2.8, 10.564, 3.142], [0.861, 1.962, 10.861], [7.41, 0.109, 3.521], [9.074, 10.047, 8.032], [10.164, 2.294, 1.425], [0.312, 9.233, 8.576], [6.159, 7.069, 0.58], [3.666, 3.009, 11.099], [4.255, 4.557, 2.2], [0.276, 4.882, 10.318], [6.637, 3.032, 3.093], [6.128, 4.034, 0.3], [10.61, 9.69, 0.308], [5.07, 0.155, 2.25], [8.765, 7.144, 1.378], [3.012, 2.427, 2.771], [2.314, 6.786, 0.147], [9.99, 7.686, 9.685], [0.106, 9.072, 2.897], [9.355, 0.035, 1.987], [0.853, 3.101, 6.46], [10.688, 0.241, 9.827], [7.521, 1.81, 0.98], [1.007, 6.834, 4.798], [0.764, 3.017, 3.511]], "Ta": [[2.766, 3.286, 6.945], [2.644, 1.555, 10.231], [10.364, 6.491, 5.494], [7.717, 3.261, 10.612]], "Te": [[5.689, 5.157, 8.496], [3.124, 6.666, 6.279], [10.766, 1.871, 8.828], [6.105, 3.026, 4.937], [3.59, 10.05, 1.425], [0.652, 8.26, 1.213], [1.616, 10.564, 7.521], [6.806, 7.323, 5.835], [1.662, 8.657, 4.256], [6.762, 0.035, 10.707], [2.162, 5.038, 10.756], [7.895, 6.949, 10.772], [5.242, 8.792, 8.603], [10.901, 2.637, 5.066], [8.504, 1.618, 2.614], [0.514, 7.32, 8.757], [9.292, 9.456, 4.224], [4.808, 0.847, 7.489], [5.66, 10.746, 3.916], [2.434, 4.23, 3.199], [4.953, 2.944, 1.391], [8.283, 0.141, 6.913], [5.435, 7.159, 2.353], [8.872, 5.608, 2.526]], "Ti": [[1.76, 1.025, 3.195], [10.664, 0.465, 0.644], [9.664, 9.623, 9.768], [10.712, 3.878, 0.605]]}}, "structure_relaxed_by_dft": {"cubic_cell_side_angstrom": 11.353, "positions_angstrom": {"O": [[3.471, 8.251, 5.05], [6.038, 9.054, 2.75], [7.731, 9.123, 5.186], [10.617, 4.756, 5.197], [5.295, 1.345, 4.807], [9.651, 2.803, 10.273], [0.264, 0.567, 7.495], [1.977, 7.892, 7.353], [0.863, 0.536, 1.836], [4.563, 7.317, 7.58], [3.062, 1.051, 6.891], [8.617, 6.737, 6.234], [10.495, 8.698, 5.552], [2.789, 5.083, 7.696], [1.887, 9.675, 0.63], [3.372, 0.404, 0.461], [0.755, 0.918, 4.752], [6.824, 8.66, 7.472], [3.097, 3.813, 5.144], [9.288, 1.602, 7.849], [7.768, 2.353, 5.639], [6.508, 10.604, 9.048], [4.701, 2.964, 7.325], [6.855, 6.442, 3.387], [8.852, 4.456, 0.597], [9.679, 7.027, 3.802], [6.958, 1.711, 9.916], [8.036, 8.864, 10.621], [6.441, 6.851, 9.393], [4.461, 1.082, 9.378], [2.167, 11.226, 9.365], [9.543, 11.197, 5.505], [1.501, 4.145, 1.217], [8.649, 11.196, 10.705], [2.22, 8.045, 2.67], [2.32, 2.703, 8.853], [4.367, 10.149, 7.522], [10.958, 6.636, 7.45], [6.442, 5.516, 6.906], [7.426, 4.329, 9.23], [10.739, 5.26, 2.001], [2.808, 10.768, 3.174], [0.91, 1.862, 10.928], [7.528, 0.12, 3.452], [9.248, 10.155, 8.16], [10.334, 2.324, 1.365], [0.376, 9.385, 8.691], [6.278, 7.18, 0.592], [3.688, 2.993, 11.285], [4.263, 4.534, 2.222], [0.219, 4.88, 10.5], [6.73, 3.053, 3.087], [6.178, 4.01, 0.28], [10.764, 9.863, 0.305], [5.105, 0.152, 2.273], [8.856, 7.212, 1.393], [3.0, 2.421, 2.847], [2.158, 6.806, 0.226], [10.196, 7.853, 9.83], [0.088, 9.276, 2.974], [9.55, 0.071, 1.96], [0.877, 3.096, 6.562], [10.781, 0.248, 9.973], [7.661, 1.815, 0.956], [0.987, 6.987, 4.884], [0.752, 3.076, 3.601]], "Ta": [[2.796, 3.349, 7.034], [2.727, 1.55, 10.326], [10.501, 6.599, 5.571], [7.835, 3.251, 10.767]], "Te": [[5.828, 5.23, 8.639], [3.166, 6.802, 6.379], [10.926, 1.863, 8.976], [6.24, 3.06, 4.924], [3.592, 10.219, 1.479], [0.609, 8.445, 1.306], [1.646, 10.696, 7.656], [6.921, 7.422, 5.954], [1.646, 8.77, 4.34], [6.822, 0.02, 10.773], [2.09, 5.073, 10.976], [7.975, 7.036, 10.935], [5.326, 8.951, 8.637], [11.067, 2.694, 5.169], [8.647, 1.613, 2.573], [0.515, 7.472, 8.866], [9.389, 9.606, 4.335], [4.858, 0.929, 7.556], [5.779, 10.949, 3.915], [2.458, 4.221, 3.256], [5.011, 2.973, 1.381], [8.437, 0.093, 7.082], [5.551, 7.294, 2.369], [8.964, 5.73, 2.587]], "Ti": [[1.751, 1.046, 3.279], [10.894, 0.504, 0.638], [9.78, 9.759, 9.945], [10.774, 3.975, 0.641]]}}, "run_times": ["melt and quench on the learned potential PET-MAD-S 1.6 (with VASP's single points, to correct its pressure), 6 runs (98 to 102 atoms): 6,769 to 11,610 s each on 4 vCPUs (AMD EPYC).", "r²SCAN+rVV10 relaxation in VASP, 6 runs (98 to 102 atoms): 432 to 1,337 s each on 16 vCPUs (AMD EPYC, Intel Xeon).", "r²SCAN response to a field in VASP, 3 runs (98 to 102 atoms): 1,851 to 3,119 s each on 16 vCPUs (AMD EPYC, Intel Xeon).", "r²SCAN+rVV10 force constants in VASP, 3 runs (98 to 102 atoms): 459 to 730 s each on 16 vCPUs (AMD EPYC, Intel Xeon).", "r²SCAN+rVV10 elastic constants in VASP, 6 runs (98 to 102 atoms): 709 to 1,509 s each on 16 vCPUs (AMD EPYC).", "HSE06 levels in VASP, 4 runs (98 to 102 atoms): 252 to 368 s each on 16 vCPUs (AMD EPYC, Intel Xeon).", "r²SCAN optical spectrum in VASP, 4 runs (98 to 102 atoms): 421 to 833 s each on 16 vCPUs (AMD EPYC, Intel Xeon).", "r²SCAN response to a field in VASP, with no result: 3,905 s on 16 vCPUs (Intel Xeon)."]}